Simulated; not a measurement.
{"material": "amorphous Ti₅₁Al₃₁Zr₁₈ oxide", "nominal_atomic_percent": {"Al": 10.9, "O": 64.85, "Ti": 17.93, "Zr": 6.33}, "how_its_cells_were_made": "The learned potential PET-MAD-S 1.6 cooled 6 melts of about 99 atoms (starting temperature 3000 to 3500 K) at 66 to 77 K/ps, with its pressure corrected to DFT's, to 45% of their starting temperature, and then to 300 K in a few ps. VASP, in r²SCAN+rVV10 without spin, then relaxed each glass's atoms and volume at 0 K. Springs kept the hot anions from pairing. So fast a quench leaves more disorder than a real glass has, and the composition may really crystallise or unmix.", "cell": "Number 6 of 6. One cell's values scatter about the glass's.", "atoms_in_the_cell": {"Al": 10, "O": 63, "Ti": 17, "Zr": 7}, "structure": {"method": "A learned potential's quench, last relaxed in r²SCAN+rVV10 by our DFT code.", "cubic_cell_side_angstrom": 10.257, "positions_angstrom": {"Al": [[0.05, 8.36, 8.11], [9.07, 4.03, 2.98], [5.82, 8.47, 9.07], [10.16, 2.47, 5.84], [6.34, 1.35, 0.06], [5.84, 0.41, 5.21], [8.46, 9.48, 0.16], [7.05, 5.82, 3.39], [1.93, 2.64, 3.29], [2.3, 6.26, 9.19]], "O": [[9.24, 4.2, 7.16], [4.71, 1.09, 9.73], [6.77, 4.25, 7.52], [0.2, 0.77, 5.29], [2.36, 4.64, 10.05], [8.59, 2.64, 1.84], [7.19, 9.67, 5.94], [5.75, 7.09, 6.55], [7.75, 5.69, 5.19], [5.27, 8.53, 0.49], [4.49, 9.38, 5.32], [2.92, 3.34, 1.9], [1.13, 6.72, 3.02], [7.86, 4.6, 10.01], [6.23, 6.75, 9.05], [0.3, 8.93, 1.97], [2.42, 7.84, 10.13], [2.9, 0.65, 6.59], [7.26, 9.47, 8.97], [4.53, 9.12, 8.04], [0.54, 3.83, 2.39], [0.49, 6.01, 0.75], [6.25, 6.2, 1.77], [4.39, 4.41, 6.44], [3.26, 2.57, 8.41], [3.13, 6.91, 5.23], [5.59, 0.18, 3.33], [7.46, 1.85, 9.04], [9.97, 3.25, 9.6], [9.03, 7.23, 7.24], [1.53, 4.53, 7.54], [6.35, 2.07, 4.66], [3.63, 6.48, 7.97], [9.63, 0.64, 0.38], [9.87, 8.56, 9.82], [0.73, 5.91, 5.53], [4.42, 8.13, 2.96], [2.96, 9.76, 1.63], [8.8, 5.79, 2.69], [9.59, 8.26, 4.53], [5.78, 2.49, 1.32], [5.65, 1.13, 6.95], [0.83, 6.74, 8.41], [1.73, 1.83, 0.06], [2.73, 4.88, 3.7], [0.81, 1.37, 2.54], [5.38, 5.55, 4.13], [3.2, 1.42, 3.75], [1.46, 9.83, 8.59], [8.15, 8.16, 1.36], [5.01, 4.5, 9.58], [1.91, 9.22, 4.11], [7.21, 3.93, 3.35], [8.14, 0.53, 3.36], [8.36, 2.04, 6.63], [7.12, 0.21, 1.09], [9.4, 9.91, 7.52], [3.46, 6.21, 1.65], [9.22, 3.34, 4.62], [1.51, 3.08, 5.04], [0.7, 1.99, 7.41], [1.15, 8.5, 6.5], [7.02, 7.68, 3.8]], "Ti": [[3.64, 8.08, 1.18], [3.52, 10.0, 3.55], [6.93, 1.93, 2.83], [5.2, 5.35, 7.71], [8.23, 3.5, 8.63], [1.22, 0.12, 6.8], [4.17, 0.88, 7.88], [1.44, 3.01, 8.69], [7.83, 0.46, 7.44], [1.84, 5.13, 1.78], [1.1, 7.65, 4.7], [10.17, 2.27, 0.97], [4.19, 7.97, 6.51], [10.2, 5.74, 7.14], [6.37, 5.53, 0.14], [3.98, 6.3, 3.54], [9.86, 7.13, 1.81]], "Zr": [[7.39, 3.67, 5.54], [9.99, 10.17, 3.53], [1.25, 9.85, 0.31], [7.79, 7.67, 5.66], [3.84, 2.95, 0.22], [2.51, 4.7, 5.72], [6.44, 8.82, 2.29]]}}, "density": {"method": "The volume that VASP's r²SCAN+rVV10 gave after the learned potential's quench.", "known_error": "It was 4% from the measured density (root mean square) in 45 oxide glasses and dense films.", "g_per_cm3": 4.2}, "thermal_conductivity": {"method": "Calculated by the harmonic theory of Allen and Feldman, in r²SCAN+rVV10 without spin, by our plane-wave PAW DFT code. That relaxed the cell's atoms again at its volume, to 0.003 eV/Å, and found its force constants by perturbation theory, at 500 eV and Γ. They were interpolated to 4×4×4 wavevectors, with the long-ranged forces of the Born charges. A mode's diffusivity sums its couplings to the others by the heat flux, and we gave that sum's delta function a Gaussian's standard deviation of 1.3 meV, which is four spacings of the lower half of the modes. The modes have Bose–Einstein statistics, and the structure is frozen at every temperature. Anharmonicity, the long free paths of sound waves, any electrons' heat and a film's interfaces are left out.", "known_error": "It usually reads low, and it failed its check on films. For about 55 bulk oxide glasses at room temperature, it gave a median 0.8 of the measured value, and 0.65 to 1.1 for eight in ten. About a quarter of those were measured as diffusivities, which we multiplied by our own heat capacities. For 19 oxide and nitride films the median was 0.8 too, but that range was 0.5 to 1.6, and it predicted the changes between one laboratory's films no better than assuming none. In–Zn and In–Ga–Zn oxides read 0.45 to 0.75, and no oxide of Hf or Zr could be checked. Other temperatures are nearly unchecked, and the cold values can be much lower still, as Si₃N₄'s was at 100 K.", "at_300_k_w_per_m_k": 1.18, "along_x_y_and_z_at_300_k_w_per_m_k": [1.12, 1.17, 1.24], "by_temperature_w_per_m_k": {"100 K": 0.489, "150 K": 0.745, "200 K": 0.937, "250 K": 1.08, "300 K": 1.18, "400 K": 1.31, "500 K": 1.38, "600 K": 1.42}}, "dielectric_response": {"method": "Perturbation theory in r²SCAN+rVV10 by our DFT code, on a shifted 2×2×2 mesh, with the ions' part from the harmonic modes at Γ. One soft mode can dominate that part in a cell.", "known_error": "These weren't themselves checked against measurements. In 356 oxide cells both constants were a median 2% above those of a method in VASP, whose static constant erred by about 25% against measured oxides. That one was 1.6 to 1.8 times too high for five of nine films with much La or Zr, and only 0.4 to 0.6 of the four highest measured constants, those of Nb₂O₅, SrTa₂O₆, LaLuO₃ and a bismuth borate.", "electronic_dielectric_constant": 4.69, "static_dielectric_constant": 24.5, "mean_born_charges_e": {"Al": 3.25, "O": -2.43, "Ti": 4.89, "Zr": 5.32}}, "run_times": ["r²SCAN+rVV10 relaxation, perturbation theory with a field and Allen–Feldman sums in our DFT code (97 atoms): 413 s on 16 vCPUs (AMD EPYC)."]}